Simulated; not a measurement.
{"series": "W adatoms at steps of Cu", "what_changes": "the step", "about": "These values are gathered from the members' own records, and the series may have further members that aren't given here. A pair of members is compared in the methods that have both. The methods disagree on it if two put it in opposite orders, each by more than any stated margin, and it's otherwise too close to tell if one is within that margin. Signs are counted likewise. A percentage is null where the mean size is within the margin. Agreement between methods doesn't show that they're right.", "quantities": [{"quantity": "barrier for hopping along the step's foot, in eV", "methods_and_checks": ["Plane-wave PAW in the DFT code. Sites and paths were searched on a learned potential that was corrected to each member's first method, and were converged in every semilocal one, while any hybrid's values are single points. The steps lie only four to six rows apart, and wider terraces weren't tried. That, the slab's thinness and its k-mesh can each move a small value by a large part of itself. A barrier for hopping is the highest saddle on the lowest route that was found from the adatom's lowest site to a copy of it, less that site's energy. Against 5 measured barriers along steps, r²SCAN+rVV10's median error is 35% (0.27 eV), and against 10 measured Ehrlich–Schwoebel barriers it is 0.15 eV (120% of their mean size), with 0.68 eV the worst. PBEsol's are 39% and 136%, and RPBE's 30% and 98%. Always guessing the median measured value would err by 18% and 0.05 eV (44%), so both miss our marks. It was noticed afterwards that one measured descent probably counts from a trap at the step's brink. Counted so, r²SCAN+rVV10's median error falls to 0.10 eV (85%), which still misses. Real steps have kinks, at which descent can be easier."], "members": [{"member": "a B step (with a triangular microfacet) of Cu(111)", "note": "Its own record lists a doubt, and the adatom is only metastable on the surface.", "r²SCAN+rVV10": 0.276, "PBEsol": 0.351, "RPBE": 0.275}, {"member": "a close-packed step of Cu(100)", "note": "Its own record lists a doubt, and the adatom is only metastable on the surface.", "r²SCAN+rVV10": 0.416, "PBEsol": 0.482, "RPBE": 0.405}, {"member": "an A step (with a square microfacet) of Cu(111)", "note": "Its own record lists a doubt, and the adatom is only metastable on the surface.", "r²SCAN+rVV10": 0.38, "PBEsol": 0.445, "RPBE": 0.388}], "agreement": {"margin": 0.02, "all methods": {"on_each_member's_sign": {"agree": 3, "disagree": 0}, "on_each_pair's_order": {"agree": 2, "disagree": 0, "too_close_to_tell": 1}}, "PBEsol against r²SCAN+rVV10": {"on_each_member's_sign": {"agree": 3, "disagree": 0}, "on_each_pair's_order": {"agree": 3, "disagree": 0}, "mean_difference": 0.0687, "mean_absolute_difference_as_percent_of_the_mean_size": 19.2, "mean_absolute_difference_in_changes_between_members_as_percent_of_their_mean_size": 7.1}, "RPBE against r²SCAN+rVV10": {"on_each_member's_sign": {"agree": 3, "disagree": 0}, "on_each_pair's_order": {"agree": 2, "disagree": 0, "too_close_to_tell": 1}, "mean_difference": -0.00133, "mean_absolute_difference_as_percent_of_the_mean_size": 1.9, "mean_absolute_difference_in_changes_between_members_as_percent_of_their_mean_size": 13.6}}}, {"quantity": "Ehrlich–Schwoebel barrier, by a hop, in eV", "methods_and_checks": ["Plane-wave PAW in the DFT code. Sites and paths were searched on a learned potential that was corrected to each member's first method, and were converged in every semilocal one, while any hybrid's values are single points. The steps lie only four to six rows apart, and wider terraces weren't tried. That, the slab's thinness and its k-mesh can each move a small value by a large part of itself. An Ehrlich–Schwoebel barrier is the descent's saddle less that of the terrace's hop. Against 5 measured barriers along steps, r²SCAN+rVV10's median error is 35% (0.27 eV), and against 10 measured Ehrlich–Schwoebel barriers it is 0.15 eV (120% of their mean size), with 0.68 eV the worst. PBEsol's are 39% and 136%, and RPBE's 30% and 98%. Always guessing the median measured value would err by 18% and 0.05 eV (44%), so both miss our marks. It was noticed afterwards that one measured descent probably counts from a trap at the step's brink. Counted so, r²SCAN+rVV10's median error falls to 0.10 eV (85%), which still misses. Real steps have kinks, at which descent can be easier."], "members": [{"member": "a B step (with a triangular microfacet) of Cu(111)", "note": "Its own record lists a doubt, and the adatom is only metastable on the surface.", "r²SCAN+rVV10": 0.695, "PBEsol": 0.832, "RPBE": 0.601}, {"member": "an A step (with a square microfacet) of Cu(111)", "note": "Its own record lists a doubt, and the adatom is only metastable on the surface.", "r²SCAN+rVV10": 0.708, "PBEsol": 0.861, "RPBE": 0.613}], "agreement": {"margin": 0.02, "all methods": {"on_each_member's_sign": {"agree": 2, "disagree": 0}, "on_each_pair's_order": {"agree": 0, "disagree": 0, "too_close_to_tell": 1}}, "PBEsol against r²SCAN+rVV10": {"on_each_member's_sign": {"agree": 2, "disagree": 0}, "on_each_pair's_order": {"agree": 0, "disagree": 0, "too_close_to_tell": 1}, "mean_difference": 0.145, "mean_absolute_difference_as_percent_of_the_mean_size": 20.7, "mean_absolute_difference_in_changes_between_members_as_percent_of_their_mean_size": null}, "RPBE against r²SCAN+rVV10": {"on_each_member's_sign": {"agree": 2, "disagree": 0}, "on_each_pair's_order": {"agree": 0, "disagree": 0, "too_close_to_tell": 1}, "mean_difference": -0.0945, "mean_absolute_difference_as_percent_of_the_mean_size": 13.5, "mean_absolute_difference_in_changes_between_members_as_percent_of_their_mean_size": null}}}, {"quantity": "Ehrlich–Schwoebel barrier, by exchange, in eV", "methods_and_checks": ["Plane-wave PAW in the DFT code. Sites and paths were searched on a learned potential that was corrected to each member's first method, and were converged in every semilocal one, while any hybrid's values are single points. The steps lie only four to six rows apart, and wider terraces weren't tried. That, the slab's thinness and its k-mesh can each move a small value by a large part of itself. An Ehrlich–Schwoebel barrier is the descent's saddle less that of the terrace's hop. Against 5 measured barriers along steps, r²SCAN+rVV10's median error is 35% (0.27 eV), and against 10 measured Ehrlich–Schwoebel barriers it is 0.15 eV (120% of their mean size), with 0.68 eV the worst. PBEsol's are 39% and 136%, and RPBE's 30% and 98%. Always guessing the median measured value would err by 18% and 0.05 eV (44%), so both miss our marks. It was noticed afterwards that one measured descent probably counts from a trap at the step's brink. Counted so, r²SCAN+rVV10's median error falls to 0.10 eV (85%), which still misses. Real steps have kinks, at which descent can be easier."], "members": [{"member": "a B step (with a triangular microfacet) of Cu(111)", "note": "Its own record lists a doubt, and the adatom is only metastable on the surface.", "r²SCAN+rVV10": -0.017, "PBEsol": -0.021, "RPBE": -0.081}, {"member": "an A step (with a square microfacet) of Cu(111)", "note": "Its own record lists a doubt, and the adatom is only metastable on the surface.", "r²SCAN+rVV10": -0.012, "PBEsol": -0.113, "RPBE": -0.081}], "agreement": {"margin": 0.02, "all methods": {"on_each_member's_sign": {"agree": 0, "disagree": 0, "too_close_to_tell": 2}, "on_each_pair's_order": {"agree": 0, "disagree": 0, "too_close_to_tell": 1}}, "PBEsol against r²SCAN+rVV10": {"on_each_member's_sign": {"agree": 0, "disagree": 0, "too_close_to_tell": 2}, "on_each_pair's_order": {"agree": 0, "disagree": 0, "too_close_to_tell": 1}, "mean_difference": -0.0525, "mean_absolute_difference_as_percent_of_the_mean_size": null, "mean_absolute_difference_in_changes_between_members_as_percent_of_their_mean_size": null}, "RPBE against r²SCAN+rVV10": {"on_each_member's_sign": {"agree": 0, "disagree": 0, "too_close_to_tell": 2}, "on_each_pair's_order": {"agree": 0, "disagree": 0, "too_close_to_tell": 1}, "mean_difference": -0.0665, "mean_absolute_difference_as_percent_of_the_mean_size": null, "mean_absolute_difference_in_changes_between_members_as_percent_of_their_mean_size": null}}}, {"quantity": "energy at the step's foot, from the terrace, in eV", "methods_and_checks": ["Plane-wave PAW in the DFT code. Sites and paths were searched on a learned potential that was corrected to each member's first method, and were converged in every semilocal one, while any hybrid's values are single points. The steps lie only four to six rows apart, and wider terraces weren't tried. That, the slab's thinness and its k-mesh can each move a small value by a large part of itself. It is negative where the step's foot binds the adatom more strongly than the terrace does. It wasn't checked against measurements."], "members": [{"member": "a B step (with a triangular microfacet) of Cu(111)", "note": "Its own record lists a doubt, and the adatom is only metastable on the surface.", "r²SCAN+rVV10": -1.099, "PBEsol": -1.279, "RPBE": -0.957}, {"member": "a close-packed step of Cu(100)", "note": "Its own record lists a doubt, and the adatom is only metastable on the surface.", "r²SCAN+rVV10": -0.766, "PBEsol": -0.815, "RPBE": -0.625}, {"member": "an A step (with a square microfacet) of Cu(111)", "note": "Its own record lists a doubt, and the adatom is only metastable on the surface.", "r²SCAN+rVV10": -1.11, "PBEsol": -1.288, "RPBE": -0.976}], "agreement": {"margin": 0.02, "all methods": {"on_each_member's_sign": {"agree": 3, "disagree": 0}, "on_each_pair's_order": {"agree": 2, "disagree": 0, "too_close_to_tell": 1}}, "PBEsol against r²SCAN+rVV10": {"on_each_member's_sign": {"agree": 3, "disagree": 0}, "on_each_pair's_order": {"agree": 2, "disagree": 0, "too_close_to_tell": 1}, "mean_difference": -0.136, "mean_absolute_difference_as_percent_of_the_mean_size": 13.7, "mean_absolute_difference_in_changes_between_members_as_percent_of_their_mean_size": 38.1}, "RPBE against r²SCAN+rVV10": {"on_each_member's_sign": {"agree": 3, "disagree": 0}, "on_each_pair's_order": {"agree": 2, "disagree": 0, "too_close_to_tell": 1}, "mean_difference": 0.139, "mean_absolute_difference_as_percent_of_the_mean_size": 14.0, "mean_absolute_difference_in_changes_between_members_as_percent_of_their_mean_size": 2.3}}}, {"quantity": "adsorption energy at the step's foot, in eV", "methods_and_checks": ["Plane-wave PAW in the DFT code. Sites and paths were searched on a learned potential that was corrected to each member's first method, and were converged in every semilocal one, while any hybrid's values are single points. The steps lie only four to six rows apart, and wider terraces weren't tried. That, the slab's thinness and its k-mesh can each move a small value by a large part of itself. An adsorption energy is from the clean slab and the free atom, and is negative where the atom binds. Against 26 measured adsorption energies of metal atoms, nearly all on metals, r²SCAN+rVV10's median error is 26% (0.53 eV; always guessing the measured median gives 15%), and it binds too strongly in 21. That misses our mark of 10%."], "members": [{"member": "a B step (with a triangular microfacet) of Cu(111)", "note": "Its own record lists a doubt, and the adatom is only metastable on the surface.", "r²SCAN+rVV10": -4.292, "PBEsol": -4.983, "RPBE": -3.644}, {"member": "a close-packed step of Cu(100)", "note": "Its own record lists a doubt, and the adatom is only metastable on the surface.", "r²SCAN+rVV10": -4.313, "PBEsol": -5.001, "RPBE": -3.65}, {"member": "an A step (with a square microfacet) of Cu(111)", "note": "Its own record lists a doubt, and the adatom is only metastable on the surface.", "r²SCAN+rVV10": -4.338, "PBEsol": -5.009, "RPBE": -3.67}], "agreement": {"margin": 0.02, "all methods": {"on_each_member's_sign": {"agree": 3, "disagree": 0}, "on_each_pair's_order": {"agree": 1, "disagree": 0, "too_close_to_tell": 2}}, "PBEsol against r²SCAN+rVV10": {"on_each_member's_sign": {"agree": 3, "disagree": 0}, "on_each_pair's_order": {"agree": 1, "disagree": 0, "too_close_to_tell": 2}, "mean_difference": -0.683, "mean_absolute_difference_as_percent_of_the_mean_size": 15.8, "mean_absolute_difference_in_changes_between_members_as_percent_of_their_mean_size": 43.5}, "RPBE against r²SCAN+rVV10": {"on_each_member's_sign": {"agree": 3, "disagree": 0}, "on_each_pair's_order": {"agree": 1, "disagree": 0, "too_close_to_tell": 2}, "mean_difference": 0.66, "mean_absolute_difference_as_percent_of_the_mean_size": 15.3, "mean_absolute_difference_in_changes_between_members_as_percent_of_their_mean_size": 43.5}}}]}